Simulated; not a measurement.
{"formula": "K3BiBr6", "space_group": "P2_1/c", "property": "spin–orbit splittings at the band edges", "method": {"name": "r²SCAN with spin–orbit coupling", "program": "dft", "known_error": "In our tests on 11 semiconductors with no atom heavier than tellurium, r²SCAN's split-off energies were typically 5% under the measured ones (in Carrier and Wei, arXiv:cond-mat/0403409), while its gaps are usually too narrow, and its spin splittings have had only one test against measurement (Sakano et al., arXiv:1205.3005)."}, "notes": ["The bands, and so the gap, were made self-consistent with spin–orbit coupling, with no atom moved.", "The crystal has an inversion, which with time reversal keeps every level twofold, so no band's spins are split.", "Coordinates of k are in the reciprocal axes of the conventional cell.", "The remaining notes are on the crystal's structure and ground state.", "Without spin–orbit coupling, the gap in r²SCAN+rVV10 of a compound of Pb, Bi or Po can be far wider than the real one, as it is in PbTe and Bi₂Te₃.", "With spin–orbit coupling a gap in r²SCAN+rVV10 is usually too narrow, so it needn't be nearer the real one than the gap without."], "values": {"r²SCAN_gap_without_the_coupling_eV": 3.99, "r²SCAN_gap_with_the_coupling_eV": 2.91, "valence_top_at": "zone-boundary point k = (0, 0.5, 0.5)", "conduction_bottom_at": "zone-boundary point k = (0.5, 0, 0)", "valence_spin_splitting_meV": 0, "valence_spin_splitting_coefficient_α_eV_Å": 0, "conduction_spin_splitting_meV": 0, "conduction_spin_splitting_coefficient_α_eV_Å": 0}, "structure": {"cell": {"a": 7.556, "b": 8.419, "c": 13.155, "beta": 122.73}, "sites": [["K", "2a", 0, 0, 0], ["K", "4e", 0.204, 0.0971, 0.7451], ["Bi", "2d", 0.5, 0, 0.5], ["Br", "4e", 0.1279, 0.1705, 0.4397], ["Br", "4e", 0.2687, 0.707, 0.4244], ["Br", "4e", 0.4095, 0.0576, 0.2621]], "relaxed_in": "r²SCAN+rVV10", "starting_structure": "a calculated one from the Open Quantum Materials Database"}, "ground_state": {"method": "r²SCAN+rVV10", "program": "dft", "energy_above_hull_meV_per_atom": 17, "magnetic_order": "none"}, "notes_on_the_results": {"notes": ["Without the coupling, neither edge is a threefold level that lies clear of the other bands, so no split-off energy is given."]}, "run_times": {"this_property": ["r²SCAN single point (20 atoms, 18 k-points): 21 s on 4 vCPUs (Intel Xeon).", "r²SCAN single point (20 atoms, 60 k-points): 13 s on 16 vCPUs (Intel Xeon).", "r²SCAN single point with band energies, 2 runs (20 atoms, 18 k-points): 18 s (bands at 19 k-points) and 27 s (bands at 48 k-points) on 16 vCPUs (Intel Xeon).", "r²SCAN+SOC single point with band energies (20 atoms, 18 k-points, with a search for the band edges over many further k-points): 36 s on 16 vCPUs (Intel Xeon).", "Together these used 26 vCPU-minutes."]}}